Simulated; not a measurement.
{"material": "amorphous SiO₂/largely crystalline HfO₂ with an oxide layer of 75% Ta and 25% Be", "family": "dipole layers between amorphous silica and largely crystalline hafnia", "design": {"dopant": "Ta", "codopant": "Be", "share": 25}, "added_cations_1e14_per_cm2": {"Be": 1.81, "Ta": 5.44}, "method": "Learned potentials made this structure. NEP89 quenched the two films, and PET-MAD relaxed them, and then, with every mass set to 25 u, melted the middle of the stack at 5000 K, held it at 3200 K for 4.5 ps, cooled it to 1400 K in 9 ps and then to 100 K, and relaxed it. r²SCAN at 500 eV (PAW, Γ point, dipole correction) then relaxed it for up to 12 steps, towards 0.12 eV/Å. Atoms tagged 0 stayed where the potentials put them, and those tagged 2 moved as one body. The undoped stacks' and crystalline oxides' values were calculated beforehand in the DFT code, with the same PAW files. A threshold shift is the vacuum step of a blank, which is the same stack with a layer of HfO₂, less this stack's.", "check_against_measurements": "This method missed its check: for six elements, differences between mean shifts were 0.32 V off, where 0.25 was allowed and predicting no change gives 0.44. That supports a large change's direction, and not its size. The other quantities are unchecked. No measured shift was compared for Be.", "limits": "There is no silicon channel, gate metal or fixed charge, and the layer was put at the interface by hand. The potentials have no explicit long-range electrostatics. PET-MAD's energies favour large dipoles more than r²SCAN's do, so it probably exaggerates differences between layers. The slab's free faces can set its gap. The melt's height is fixed by an assumed volume for each oxide, which the added thickness mostly repeats.", "note": "This is one small glass. Its step scatters from glass to glass by 0.6 to 1.2 V, depending on the layer, so only the mean of many is a prediction. A state's shares are as the DFT code divides it among the atoms, and another division would give other shares.", "zero_of_the_shifts": "The blank only adds HfO₂ to HfO₂, which should shift nothing, yet its vacuum step lies 0.26 ± 0.05 V from that of the stack with no layer, for an unknown cause. So the zero of these shifts is unsure by about that much, and those from the blank were mostly more negative than the measured ones. This layer's mean shift is negative from the blank and positive from the stack with no layer, so the calculation doesn't show which way it moves a threshold.", "threshold_shift_of_all_cells_V": {"mean": -0.051, "standard_error": 0.069, "cells": 128, "mean_from_the_stack_with_no_layer": 0.214}, "r2SCAN": {"vacuum_step_hafnia_less_silica_eV": -1.833, "slab_gap_eV": 3.648, "highest_filled_state_shares": {"Si": 0.04, "O": 0.94, "Hf": 0.0, "Ta": 0.0, "Be": 0.02}, "lowest_empty_state_shares": {"Si": 0.02, "O": 0.36, "Hf": 0.02, "Ta": 0.6, "Be": 0.0}, "threshold_shift_V": -0.08, "largest_force_left_eV_per_angstrom": 0.372, "dopants": {"Be": {"effective_coordination_number": 3.41, "oxygen_bond_angstrom": 1.573, "share_of_its_oxygens_on_Si": 0.43, "share_of_its_oxygens_on_Hf": 0.57}, "Ta": {"effective_coordination_number": 4.77, "oxygen_bond_angstrom": 1.923, "share_of_its_oxygens_on_Si": 0.52, "share_of_its_oxygens_on_Hf": 0.44}}, "Si_O_Si_bridges": 37, "oxygens_on_one_Si": 22, "O_O_bonds": 0}, "structure_from_the_learned_potentials": {"cell_angstrom": [10.5, 10.5, 29.0], "elements": "Si Si O O O O Si Si O Si Si Si O O Si O O O O O Si Si Si O Si Si O O Si Si O Si O O O O O Si Si O O O O O O O O O O O Si O Si O O O Si O O O Si O O O O O O O O Si Si O O O O O O O O Hf Hf O Hf Hf O O Hf O O Hf Hf O O O Hf O O O O O O O Hf O O Hf Hf Hf Hf O O Hf Hf O O O Hf Hf O O O O O O Hf O O Hf Hf O O O O Hf O O Hf O O O Hf O Hf O O Ta Ta Be O O Ta O O O Be O O Ta O O O O O Ta O O Ta O O", "tags": "0101000101110111110101010110000011101111000110111011010110100001100110101222221122222221122112121212111111122221122122211121221212122111112211111111111111111111111111111", "positions_angstrom": [[0.085, 1.847, 6.173], [1.282, 8.468, 9.317], [5.733, 1.923, 8.835], [1.42, 2.346, 10.748], [9.48, 2.924, 5.541], [9.494, 8.159, 6.112], [8.336, 3.964, 6.168], [1.726, 0.385, 14.091], [6.788, 7.422, 5.883], [3.014, 2.441, 11.026], [6.899, 1.555, 9.864], [2.558, 10.129, 11.493], [6.843, 3.628, 5.594], [9.878, 8.164, 12.918], [6.723, 9.431, 11.389], [2.363, 4.444, 14.576], [5.568, 8.543, 11.975], [7.547, 10.044, 16.922], [8.656, 5.58, 6.064], [7.615, 8.585, 10.309], [0.212, 9.227, 6.464], [0.405, 3.545, 11.135], [4.4, 2.756, 8.44], [6.209, 1.23, 15.485], [8.275, 7.118, 6.544], [6.92, 7.443, 9.39], [1.996, 9.726, 10.024], [4.267, 8.167, 5.101], [3.259, 9.254, 5.851], [3.869, 7.798, 8.22], [1.657, 8.867, 5.74], [5.261, 3.991, 5.855], [5.525, 2.426, 13.167], [6.962, 6.109, 10.36], [9.25, 8.686, 15.276], [4.216, 2.88, 5.23], [3.057, 8.809, 12.201], [7.383, 1.13, 16.593], [7.692, 5.868, 11.797], [3.681, 3.231, 9.776], [1.594, 2.156, 5.623], [10.28, 0.24, 5.976], [2.362, 7.375, 8.648], [5.304, 7.869, 9.159], [1.416, 0.222, 12.513], [8.092, 7.309, 8.165], [8.357, 1.499, 9.148], [3.545, 0.925, 11.222], [7.089, 2.647, 11.03], [3.715, 9.208, 7.422], [6.925, 2.986, 12.581], [7.694, 9.892, 12.66], [5.203, 6.975, 5.78], [10.34, 3.249, 12.66], [8.313, 3.641, 7.749], [1.05, 6.542, 13.047], [3.701, 0.622, 17.427], [0.012, 2.103, 7.774], [0.454, 7.646, 10.457], [4.516, 6.73, 7.22], [3.172, 1.799, 5.9], [5.078, 5.465, 5.155], [3.427, 1.845, 7.511], [1.325, 4.888, 11.256], [9.823, 3.586, 9.933], [3.462, 0.288, 5.344], [4.916, 3.97, 7.467], [6.412, 8.516, 14.907], [6.339, 0.241, 10.572], [9.313, 2.744, 8.642], [10.452, 7.032, 11.871], [0.502, 9.185, 8.082], [10.087, 4.44, 18.225], [4.279, 4.333, 22.086], [1.802, 2.578, 23.844], [4.611, 6.083, 23.898], [9.861, 2.575, 23.898], [1.802, 6.08, 23.844], [5.081, 6.636, 16.692], [8.877, 6.121, 17.97], [3.168, 9.58, 22.371], [7.051, 9.581, 23.842], [5.756, 7.829, 23.472], [0.505, 4.325, 23.473], [4.279, 0.831, 22.087], [1.751, 7.83, 21.885], [0.504, 7.826, 23.472], [4.788, 8.268, 18.666], [9.885, 0.813, 18.367], [0.507, 0.826, 23.474], [8.419, 9.578, 22.37], [7.382, 7.886, 18.097], [2.78, 5.912, 20.234], [9.531, 0.827, 22.086], [5.821, 8.63, 16.758], [7.001, 7.826, 21.885], [2.273, 7.579, 18.263], [1.802, 9.578, 23.844], [4.997, 4.57, 18.193], [7.053, 6.081, 23.845], [10.433, 4.008, 15.41], [0.112, 9.547, 19.971], [6.397, 4.42, 19.858], [2.763, 9.588, 20.225], [0.67, 2.609, 19.77], [1.168, 7.818, 19.813], [1.209, 4.588, 19.69], [3.168, 6.082, 22.371], [5.754, 0.829, 23.473], [4.61, 9.579, 23.898], [7.049, 2.578, 23.843], [1.227, 0.631, 19.642], [0.556, 7.874, 14.741], [9.862, 6.076, 23.896], [1.751, 4.329, 21.888], [7.686, 5.919, 16.287], [8.418, 2.576, 22.372], [8.418, 6.077, 22.37], [4.608, 2.582, 23.899], [5.495, 9.636, 20.538], [7.473, 4.269, 18.081], [9.993, 7.778, 18.362], [9.529, 4.325, 22.087], [8.133, 2.632, 20.23], [3.168, 2.581, 22.37], [7.001, 0.828, 21.886], [5.384, 2.722, 20.304], [5.753, 4.33, 23.474], [9.092, 2.666, 18.493], [6.999, 4.33, 21.888], [5.355, 6.178, 20.054], [1.751, 0.831, 21.886], [9.53, 7.828, 22.084], [6.462, 7.89, 19.93], [7.96, 9.607, 20.119], [2.174, 6.787, 15.467], [6.241, 1.022, 19.949], [2.167, 0.548, 17.918], [4.28, 7.831, 22.084], [9.861, 9.576, 23.897], [8.995, 9.465, 18.467], [7.936, 6.077, 19.996], [3.833, 6.387, 18.545], [4.331, 9.912, 16.535], [5.35, 3.95, 15.329], [7.977, 8.503, 13.894], [1.384, 5.252, 16.104], [4.229, 9.573, 19.574], [7.12, 1.645, 18.131], [3.872, 6.344, 12.528], [6.094, 5.012, 16.674], [2.218, 4.911, 17.807], [8.668, 2.07, 16.209], [0.475, 1.292, 14.641], [4.245, 7.889, 12.248], [1.613, 9.499, 14.882], [10.365, 6.411, 16.216], [4.69, 2.167, 14.876], [7.116, 4.585, 12.572], [3.96, 2.035, 16.68], [3.158, 1.176, 14.284], [4.569, 0.505, 18.81], [9.315, 5.911, 11.569], [2.543, 5.139, 12.799], [7.509, 6.953, 12.989], [0.163, 6.105, 20.185], [9.756, 2.654, 14.388], [8.04, 2.39, 13.601], [3.267, 3.443, 12.28]]}, "structure_after_r2SCAN": {"cell_angstrom": [10.5, 10.5, 29.0], "elements": "Si Si O O O O Si Si O Si Si Si O O Si O O O O O Si Si Si O Si Si O O Si Si O Si O O O O O Si Si O O O O O O O O O O O Si O Si O O O Si O O O Si O O O O O O O O Si Si O O O O O O O O Hf Hf O Hf Hf O O Hf O O Hf Hf O O O Hf O O O O O O O Hf O O Hf Hf Hf Hf O O Hf Hf O O O Hf Hf O O O O O O Hf O O Hf Hf O O O O Hf O O Hf O O O Hf O Hf O O Ta Ta Be O O Ta O O O Be O O Ta O O O O O Ta O O Ta O O", "tags": "0101000101110111110101010110000011101111000110111011010110100001100110101222221122222221122112121212111111122221122122211121221212122111112211111111111111111111111111111", "positions_angstrom": [[0.085, 1.847, 6.173], [1.329, 8.524, 9.298], [5.733, 1.923, 8.835], [1.434, 2.479, 10.726], [9.48, 2.924, 5.541], [9.494, 8.159, 6.112], [8.336, 3.964, 6.168], [1.592, 0.682, 13.98], [6.788, 7.422, 5.883], [3.023, 2.555, 11.031], [6.897, 1.685, 9.892], [2.562, 10.243, 11.48], [6.843, 3.628, 5.594], [9.895, 8.336, 12.908], [6.769, 9.546, 11.351], [2.582, 4.607, 14.476], [5.62, 8.628, 11.899], [7.278, 10.838, 16.543], [8.656, 5.58, 6.064], [7.598, 8.748, 10.192], [0.212, 9.227, 6.464], [0.423, 3.692, 11.047], [4.4, 2.756, 8.44], [5.75, 2.15, 15.356], [8.275, 7.118, 6.544], [6.92, 7.514, 9.382], [2.096, 9.76, 9.996], [4.267, 8.167, 5.101], [3.259, 9.254, 5.851], [3.869, 7.798, 8.22], [1.657, 8.867, 5.74], [5.261, 3.991, 5.855], [5.441, 2.83, 13.028], [6.966, 6.245, 10.436], [9.271, 9.095, 15.198], [4.216, 2.88, 5.23], [3.106, 8.988, 12.269], [6.996, 1.924, 16.29], [7.727, 6.022, 11.853], [3.722, 3.301, 9.78], [1.594, 2.156, 5.623], [10.28, 0.24, 5.976], [2.362, 7.375, 8.648], [5.296, 7.888, 9.151], [1.35, 0.332, 12.419], [8.092, 7.309, 8.165], [8.372, 1.54, 9.227], [3.54, 1.044, 11.231], [7.002, 2.926, 10.909], [3.715, 9.208, 7.422], [6.91, 3.139, 12.498], [7.795, 9.95, 12.577], [5.203, 6.975, 5.78], [10.306, 3.492, 12.552], [8.313, 3.641, 7.749], [1.06, 6.691, 12.972], [3.396, 1.405, 17.077], [0.012, 2.103, 7.774], [0.47, 7.783, 10.454], [4.516, 6.73, 7.22], [3.172, 1.799, 5.9], [5.078, 5.465, 5.155], [3.427, 1.845, 7.511], [1.374, 5.022, 11.128], [9.846, 3.679, 9.858], [3.462, 0.288, 5.344], [4.916, 3.97, 7.467], [6.298, 9.037, 14.721], [6.36, 0.44, 10.716], [9.313, 2.744, 8.642], [10.433, 7.217, 11.855], [0.502, 9.185, 8.082], [9.838, 5.059, 18.022], [3.898, 5.145, 21.793], [1.422, 3.39, 23.551], [4.231, 6.894, 23.604], [9.48, 3.387, 23.605], [1.422, 6.892, 23.551], [4.872, 7.424, 16.423], [8.736, 6.834, 17.876], [2.788, 10.391, 22.078], [6.671, 10.393, 23.549], [5.376, 8.64, 23.179], [0.124, 5.137, 23.18], [3.898, 1.642, 21.794], [1.37, 8.642, 21.592], [0.123, 8.638, 23.179], [4.463, 9.051, 18.373], [9.605, 1.61, 18.122], [0.126, 1.638, 23.18], [8.039, 10.39, 22.077], [7.085, 8.741, 17.861], [2.423, 6.79, 19.943], [9.15, 1.639, 21.793], [5.56, 9.42, 16.477], [6.621, 8.638, 21.592], [1.981, 8.262, 17.862], [1.422, 10.39, 23.551], [4.791, 5.355, 17.843], [6.672, 6.893, 23.552], [10.515, 4.252, 15.235], [-0.198, 10.286, 19.649], [6.092, 5.18, 19.538], [2.441, 10.352, 19.905], [0.622, 3.344, 19.588], [0.902, 8.576, 19.435], [0.934, 5.314, 19.453], [2.787, 6.894, 22.078], [5.373, 1.641, 23.18], [4.23, 10.391, 23.604], [6.668, 3.39, 23.549], [0.945, 1.377, 19.319], [0.563, 8.208, 14.669], [9.481, 6.888, 23.602], [1.371, 5.141, 21.594], [7.576, 6.758, 16.093], [8.037, 3.388, 22.079], [8.038, 6.889, 22.077], [4.228, 3.394, 23.606], [5.135, 10.434, 20.252], [7.24, 5.027, 17.792], [9.728, 8.587, 17.961], [9.148, 5.137, 21.794], [7.793, 3.451, 19.942], [2.788, 3.393, 22.077], [6.62, 1.64, 21.593], [5.04, 3.523, 19.993], [5.373, 5.142, 23.181], [8.71, 3.405, 18.169], [6.618, 5.142, 21.595], [5.041, 6.95, 19.75], [1.371, 1.643, 21.593], [9.149, 8.64, 21.79], [6.112, 8.703, 19.638], [7.63, 10.42, 19.833], [2.209, 6.998, 15.232], [5.882, 1.804, 19.66], [1.859, 1.272, 17.574], [3.899, 8.643, 21.791], [9.48, 10.388, 23.604], [8.686, 10.246, 18.169], [7.623, 6.86, 19.732], [3.579, 7.13, 18.218], [4.067, 10.679, 16.239], [5.276, 4.74, 15.011], [7.934, 8.693, 13.936], [1.332, 5.54, 15.937], [3.906, 10.361, 19.25], [6.803, 2.37, 17.872], [3.882, 6.505, 12.309], [5.936, 5.823, 16.351], [2.058, 5.449, 17.685], [8.343, 2.841, 15.973], [0.203, 1.459, 14.472], [4.28, 8.054, 12.178], [1.607, 9.838, 14.846], [10.381, 6.767, 16.05], [4.196, 3.05, 14.5], [7.341, 4.686, 12.653], [3.546, 2.844, 16.338], [2.888, 1.645, 14.124], [4.241, 1.3, 18.484], [9.329, 6.086, 11.55], [2.533, 5.378, 12.658], [7.511, 7.096, 13.046], [-0.211, 6.882, 19.677], [9.628, 2.921, 14.242], [8.03, 2.323, 13.364], [3.218, 3.573, 12.308]]}, "run_times": ["melt and quench of 2 cells with the learned potential PET-MAD, 64 runs (169 atoms): 2,091 to 5,476 s each on 4 vCPUs (AMD EPYC, Intel Xeon).", "r²SCAN relaxation, 128 runs (169 atoms): 141 to 1,250 s each on 16 vCPUs (AMD EPYC, Intel Xeon).", "HSE06 single point, 4 runs (169 atoms): 439 to 1,078 s each on 16 vCPUs (AMD EPYC, Intel Xeon)."]}